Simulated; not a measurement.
{"film": "amorphous In–Ga oxide (In:Ga = 1:2)", "defect": "one added H", "method": "Plane-wave PAW DFT in VASP 6.6.1, with the potentials In_d, Ga_d_GW, Zn, O and H, at 450 eV, in a periodic amorphous cell of about 72 metal atoms, made self-consistent at the one k-point (¼, ¼, ¼). Each run begins with a rough one in PBEsol, which in a charged cell gives a BRMIX warning, as it starts from neutral atoms. Every run is a single point at a structure that r²SCAN relaxed in our DFT code, in a cell that a learned potential had quenched. A defect's structure is a minimum from a search about one site. It needn't be the lowest there, nor its charge the stable one. The cell has one defect for about 100 O, and a uniform background cancels any charge. Its O are matched to the perfect film's by the least movement, which also names any vacant site, and a distance from the defect is from the nearest of that site and its H. The O K edge is the absorption of X-rays by one O's 1s electron, in the dipole approximation, as the mean of three polarisations. The cell is made self-consistent, without spin, with a whole 1s electron or half of one taken from that O and from the cell, in the meta-GGA r²SCAN or LAK. With that density held, the empty levels are found at four special k-points. A line's energy is its level, plus the cost in total energy of the whole hole in the same functional, plus one constant for each method, which puts crystalline ZnO's highest peak at 537.6 eV, the median of seven published spectra, which span 1.1 eV. Lines are Gaussians, 1 eV wide at half height, and there are no vibrations or excitations of a second electron. Everything is for 528 to 548 eV. The edge is where the cross-section first reaches 0.25 Mb, the mean energy is weighted by it, and a peak is a maximum that stands out by 3% of the highest. An initial-state shift is the depth of r²SCAN's 1s level with no hole, less the mean in the perfect cell. For that, the levels of the half of the atoms that lie furthest from the defect are aligned with the perfect cell's. The O is the hydroxyl's, or at a vacancy the one within 4 Å whose level the vacancy changes most, up or down. It's compared with the O at the same site of the perfect film. A film's spectrum would be the mean over all its O. The initial-state shifts aren't corrected for the charged defect's periodic images or background. In, Ga and Zn count as bonded to O within 2.65, 2.35 and 2.5 Å, and to H within 2.45, 2.2 and 2.25, and H to O within 1.3.", "film's_making": "The film is modelled by 8 cubic, periodic and stoichiometric cells of 180 atoms, with no surface and no hydrogen of their own. A learned potential cooled each from a melt, at 10 K/ps from 1,900 to 700 K, at no pressure. r²SCAN relaxed the cells to zero pressure, though a cube keeps a shear stress of about 1 GPa, and aged them: it put a vacancy (neutral, and +2) or a proton at each O, or a hydride beside each metal atom, relaxed, undid that and relaxed again, and kept any form that was over 0.04 eV lower with no O–O or metal–metal bond. A wider search can still find lower ones. A sputtered or ALD film isn't made so, and its structure may differ.", "known_errors": "At three sites in r²SCAN with a whole hole, a 3×3×3 mesh in place of the four k-points changed the cross-section by 1% on average, and moved the edge and peaks by at most 0.1 eV, though a faint peak can come or go. No larger cell was tried, and no second code has repeated a spectrum.", "lab_check": "Six measured peaks of crystalline β-Ga₂O₃, In₂O₃ and Mg(OH)₂ were compared with our nearest ones. On the scale that we had fixed beforehand, from the highest peaks of ZnO and MgO, r²SCAN's with a whole hole were 1.0 eV off on average, or 30% of the peaks' spacing, which misses our bar of 15%. That matched different peaks of MgO, so after seeing the spectra we set the scale here on ZnO alone. On it the miss is 0.5 eV (15%) with a whole hole in either functional, which is no fresh test. Half a hole does as well on the oxides, but gives no separate first peak in the hydroxide. The heights weren't checked, and we found no measured spectrum of a film like these or of a defect.", "series": "O K edges: added H atoms in amorphous In–Ga oxide (In:Ga = 1:2)", "cell": {"name": "cell 6, site 160", "atoms_with_no_defect": "In24 Ga48 O108", "side_Å": 13.07, "film's_density_g/cm³": 5.82}, "charge": "+1", "hydrogen_is": "a hydroxyl", "atoms_within_4_Å_of_the_defect_or_described_below,_by_their_numbers_in_this_cell,_xyz_in_Å": "H 180: 0.00 0.00 0.00; O 110: 0.04 -0.78 -0.61; O 127: 0.08 1.23 1.32; Ga 65: -1.38 -1.94 -0.08; O 160: -0.06 1.88 -1.51; Ga 47: -0.85 2.36 0.17; In 16: 2.08 -1.44 0.29; Ga 40: -0.59 -0.02 2.56; O 179: -1.65 -1.32 1.65; O 155: 1.04 -1.29 2.19; O 81: 2.68 0.28 -0.65; In 23: -0.82 -0.28 -2.66; Ga 52: 1.93 1.81 -1.35; O 164: -2.54 1.75 0.24; O 104: -2.35 -1.38 -1.59; O 172: 0.95 -3.26 0.52; O 89: 1.90 3.02 0.06; O 156: 1.08 -0.46 -3.40; In 7: 1.87 2.36 2.04; O 178: 2.97 0.64 2.22; O 129: 0.12 -2.99 -2.45; O 123: 2.56 -2.63 -1.58", "O": "atom 110", "is": "a hydroxyl's O", "neighbours_(and_how_many_O_each_metal_has)": "Ga at 1.91 Å (4 O), In at 2.29 Å (6 O), In at 2.33 Å (6 O); H at 0.991 Å", "from_the_defect_Å": 0.99, "in_the_perfect_film": "Ga at 1.82 Å (4 O), In at 2.12 Å (6 O), In at 2.15 Å (6 O)", "moved_from_there_Å": 0.18, "initial-state_shift_in_r²SCAN_eV": 1.24, "of_which_the_change_from_the_perfect_film_eV": 1.85, "absorption_in_the_perfect_film": {"cross-section_in_Mb_at_every_0.5_eV_from_528_eV": {"r²SCAN, whole hole": "0.00 0.00 0.00 0.00 0.00 0.02 0.08 0.18 0.32 0.52 0.80 1.06 0.98 0.63 0.51 0.55 0.57 0.60 0.71 0.88 0.89 0.81 0.73 0.63 0.54 0.55 0.63 0.61 0.47 0.41 0.44 0.46 0.44 0.41 0.39 0.39 0.37 0.37 0.39 0.39 0.37", "r²SCAN, half a hole": "0.00 0.00 0.00 0.00 0.01 0.05 0.11 0.19 0.31 0.46 0.67 0.97 1.00 0.74 0.63 0.65 0.64 0.62 0.75 0.95 1.01 0.95 0.87 0.78 0.74 0.80 0.82 0.67 0.55 0.55 0.57 0.57 0.54 0.50 0.48 0.44 0.43 0.46 0.49 0.47 0.43", "LAK, whole hole": "0.00 0.00 0.00 0.00 0.01 0.03 0.09 0.19 0.31 0.51 0.78 1.03 0.93 0.61 0.52 0.55 0.55 0.57 0.68 0.87 0.87 0.76 0.69 0.61 0.52 0.53 0.61 0.61 0.47 0.41 0.44 0.46 0.44 0.40 0.38 0.37 0.35 0.36 0.39 0.38 0.36"}, "peaks_in_eV_(and_Mb)": {"r²SCAN, whole hole": "533.6 (1.08), 537.8 (0.91), 541.2 (0.64), 543.5 (0.46)", "r²SCAN, half a hole": "533.8 (1.04), 537.9 (1.01), 540.8 (0.83), 543.3 (0.57), 547.0 (0.49)", "LAK, whole hole": "533.6 (1.05), 537.7 (0.90), 541.2 (0.63), 543.4 (0.46)"}, "edge_eV": {"r²SCAN, whole hole": 531.76, "r²SCAN, half a hole": 531.76, "LAK, whole hole": 531.77}, "mean_energy_eV": {"r²SCAN, whole hole": 538.82, "r²SCAN, half a hole": 539.15, "LAK, whole hole": 538.82}}, "absorption_with_the_defect": {"cross-section_in_Mb_at_every_0.5_eV_from_528_eV": {"r²SCAN, whole hole": "0.00 0.00 0.00 0.00 0.00 0.00 0.00 0.00 0.00 0.01 0.04 0.13 0.28 0.54 0.88 1.03 0.92 0.89 1.07 1.06 0.98 1.03 1.11 1.11 1.03 0.86 0.79 0.75 0.63 0.52 0.52 0.52 0.45 0.41 0.41 0.40 0.38 0.37 0.37 0.36 0.34", "r²SCAN, half a hole": "0.00 0.00 0.00 0.00 0.00 0.00 0.00 0.00 0.00 0.02 0.07 0.15 0.27 0.45 0.71 0.92 0.79 0.55 0.57 0.71 0.81 0.91 1.09 1.40 1.46 1.22 1.09 1.08 0.97 0.87 0.81 0.68 0.59 0.58 0.56 0.51 0.49 0.49 0.48 0.46 0.41", "LAK, whole hole": "0.00 0.00 0.00 0.00 0.00 0.00 0.00 0.00 0.00 0.01 0.04 0.11 0.24 0.47 0.81 1.01 0.97 0.94 1.11 1.07 0.93 0.97 1.05 1.07 1.01 0.86 0.76 0.73 0.64 0.52 0.50 0.51 0.47 0.42 0.41 0.41 0.38 0.37 0.37 0.36 0.34"}, "peaks_in_eV_(and_Mb)": {"r²SCAN, whole hole": "535.5 (1.03), 537.2 (1.10), 539.2 (1.12)", "r²SCAN, half a hole": "535.6 (0.93), 539.8 (1.49)", "LAK, whole hole": "535.6 (1.02), 537.2 (1.13), 539.3 (1.07)"}, "edge_eV": {"r²SCAN, whole hole": 533.93, "r²SCAN, half a hole": 533.93, "LAK, whole hole": 534.03}, "mean_energy_eV": {"r²SCAN, whole hole": 539.75, "r²SCAN, half a hole": 540.49, "LAK, whole hole": 539.79}}, "change_from_the_perfect_film_eV": {"edge": {"r²SCAN, whole hole": 2.17, "r²SCAN, half a hole": 2.16, "LAK, whole hole": 2.27}, "mean energy": {"r²SCAN, whole hole": 0.93, "r²SCAN, half a hole": 1.34, "LAK, whole hole": 0.97}}, "run_times": ["r²SCAN ground state, with core levels and field gradients, in VASP, 2 runs (180 to 181 atoms): 721 to 742 s each on 16 vCPUs (AMD EPYC, Intel Xeon).", "r²SCAN single point with a core hole, and its absorption at that density, in VASP, 2 runs (180 to 181 atoms): 2,775 to 3,034 s each on 16 vCPUs (AMD EPYC).", "r²SCAN single point with half a core hole, and its absorption at that density, in VASP, 2 runs (180 to 181 atoms): 2,231 to 2,284 s each on 16 vCPUs (AMD EPYC, Intel Xeon).", "LAK single point with a core hole, and its absorption at that density, in VASP, 2 runs (180 to 181 atoms): 3,005 to 3,662 s each on 16 vCPUs (Intel Xeon).", "LAK ground state, with core levels and field gradients, in VASP, 2 runs (180 to 181 atoms): 820 to 842 s each on 16 vCPUs (AMD EPYC, Intel Xeon)."]}